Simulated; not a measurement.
{"formula": "Nb3Ga2", "space_group": "P4/mbm", "property": "vacancy", "of": {"defect": "Ga vacancy", "charge": 0}, "method": {"name": "r²SCAN supercell, relaxed in a fixed cell", "program": "dft", "known_error": "In 25 pure metals the vacancy's energy was 0.3 eV from the measured one on average and up to 1.1 eV off; no alloy or metallic compound was checked, and of magnetic compounds only two oxides, whose O vacancies were 0.3 and 0.9 eV too high."}, "notes": ["It is in a supercell of 60 atoms that repeats every 9.8 Å.", "In the compound the chemical potential of Ga is at most its element's, and wherever it is lower, the vacancy costs less by as much."], "structure": {"cell": {"a": 6.904, "c": 3.511}, "sites": [["Nb", "2a", 0, 0, 0], ["Nb", "4h", 0.1758, 0.6758, 0.5], ["Ga", "4g", 0.3746, 0.8746, 0]], "relaxed_in": "r²SCAN", "starting_structure": "a measured one from the Crystallography Open Database"}, "values": {"formation_energy_with_its_atom_put_in_its_element_eV": 3.52, "the_same_with_no_atom_moved_eV": 3.71, "element_as": "α-Ga (space group Cmce)", "change_of_net_moment_muB": 0.0}, "ground_state": {"method": "r²SCAN", "program": "dft", "energy_above_hull_meV_per_atom": 0, "magnetic_order": "none"}, "notes_on_the_results": {"notes": ["Relaxing moves the nearest atoms: 1 Ga by 0.16 Å inwards; 8 Nb by 0.03 Å inwards on average.", "A learned potential (PET-OMat) gave DFT its first guess, and found no other low minimum by pushing the atoms around this vacancy."]}, "run_times": {"this_property": ["The learned potential PET-OMat, relaxations of a supercell with a vacancy (59 atoms, 1 defect position): 25 s on 16 vCPUs (AMD EPYC).", "r²SCAN relaxation in a fixed cell, 2 runs (3×3×3 k-mesh, 4 steps): 43 s (60 atoms) and 49 s (59 atoms) on 16 vCPUs (AMD EPYC).", "r²SCAN single point, 4 runs (59 atoms): from 32 s (3×3×3 k-mesh) to 2.1 min (150 k-points) on 16 vCPUs (AMD EPYC), summing to 5.2 min.", "r²SCAN single point, 2 runs (10 atoms): 14 s (900 k-points) and 14 s (162 k-points) on 4 vCPUs (Intel Xeon).", "Together these used 2.0 vCPU-hours.", "Its runs, timed or not, include those on the perfect crystal, but not any shared ones behind its element's energy."]}}